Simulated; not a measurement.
{"formula": "Ag3Cd2Cl8", "space_group": "C2/m", "property": "electric field gradients and quadrupole couplings", "method": {"name": "r²SCAN+rVV10", "program": "dft", "known_error": "In our tests on 74 crystals, none a known magnet or with a U, 83 quadrupole couplings lay typically 10% from the measured ones, but small ones can be far off, and in four salts with nearly degenerate d orbitals Fe's Mössbauer splittings were mostly 1.6 to 3 times too large."}, "notes": ["The gradients are for atoms at rest. Vzz is the tensor's principal value of largest size. A coupling is the size of eQVzz/h, for the isotope's tabulated quadrupole moment Q (Stone, IAEA, INDC(NDS)-0833, 2021). A site's number counts its element's sites in the structure's order.", "The gradients are those of the magnetic state, whose order, uneven filling of the orbitals or slight distortion can give a site a gradient or an asymmetry that the structure's symmetry forbids. Where it makes a site's atoms differ, the largest is given. An NQR line leaves out the hyperfine field of that order, which would split it.", "The remaining notes are on the crystal's structure and ground state.", "r²SCAN+rVV10 can choose the wrong magnetic order, or give one to a crystal that really has none."], "caution": "Some of these results are doubtful; see the notes after them.", "structure": {"cell": {"a": 12.581, "b": 7.576, "c": 6.553, "beta": 93.69}, "sites": [["Ag", "2a", 0, 0, 0], ["Ag", "4h", 0, 0.2383, 0.5], ["Cd", "4i", 0.2702, 0, 0.0173], ["Cl", "4i", 0.1206, 0, 0.6673], ["Cl", "4i", 0.395, 0, 0.3434], ["Cl", "8j", 0.1427, 0.2408, 0.1643]], "relaxed_in": "r²SCAN+rVV10", "starting_structure": "a calculated one from the Alexandria database"}, "values": {"sites": {"Ag1": {"Vzz_1e21_V_per_m2": 1.38, "asymmetry": 0.87}, "Ag2": {"Vzz_1e21_V_per_m2": -1.86, "asymmetry": 0.52}, "Cd": {"Vzz_1e21_V_per_m2": 3.35, "asymmetry": 0.57}, "Cl1": {"Vzz_1e21_V_per_m2": -7.05, "asymmetry": 0.29, "Vzz_axis": "towards a neighbouring Ag", "isotope": "35Cl", "quadrupole_coupling_size_MHz": 13.9, "highest_NQR_line_MHz": 7.06}, "Cl2": {"Vzz_1e21_V_per_m2": -13.7, "asymmetry": 0.54, "Vzz_axis": "at 82° to its shortest bond (to Ag)", "isotope": "35Cl", "quadrupole_coupling_size_MHz": 27.1, "highest_NQR_line_MHz": 14.2}, "Cl3": {"Vzz_1e21_V_per_m2": -7.95, "asymmetry": 0.53, "Vzz_axis": "at 79° to its shortest bond (to Cd)", "isotope": "35Cl", "quadrupole_coupling_size_MHz": 15.7, "highest_NQR_line_MHz": 8.22}}}, "ground_state": {"method": "r²SCAN+rVV10", "program": "dft", "energy_above_hull_meV_per_atom": 47, "magnetic_order": "antiferromagnetic"}, "notes_on_the_results": {"notes": ["By Löwdin's projections, Cl1's p orbital along the axis of Vzz holds 1.91 electrons, and the two across it 1.82 each on average; Cl2's p orbital along the axis of Vzz holds 1.98 electrons, and the two across it 1.79 each on average; Cl3's p orbital along the axis of Vzz holds 1.95 electrons, and the two across it 1.85 each on average. These counts move charge from anions to cations, so they compare only between sites with like neighbours, and to about 0.03 electron. In our tests an imbalance of under 0.2 electron followed the gradient poorly.", "Where the asymmetry is near 1, Vzz's sign and axis say little.", "The remaining notes are on the crystal's structure and ground state.", "In r²SCAN+rVV10, a gap as narrow as this crystal's is often half the real one, or less."]}, "run_times": {"this_property": ["r²SCAN+rVV10 single point with electric field gradients (26 atoms, 192 k-points, spin-polarised): 2.3 min on 16 vCPUs (Intel Xeon).", "r²SCAN+rVV10 single point (26 atoms, 192 k-points, spin-polarised): 3.4 min on 16 vCPUs (Intel Xeon).", "Together these used 91 vCPU-minutes."]}}